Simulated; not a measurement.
{"formula": "BaRuO3", "space_group": "R-3m", "property": "phonon spectrum", "method": {"name": "harmonic phonons by finite displacements in r²SCAN", "program": "Our DFT code for the forces and phonopy 4.13 for the interpolation, with our own scripts for the force constants and sums", "known_error": "In our tests of r²SCAN, 11 of 136 crystals with a measured structure had an imaginary mode, and in 7 crystals whose lowest mode was at 20i to 73i cm⁻¹, VASP's lay within 9 cm⁻¹ of it."}, "notes": ["The force constants are from frozen waves at 6 distinct wavevectors, on a superlattice that is at least 11 Å across.", "Its magnetic state has less symmetry than its space group, as has any distortion that comes with it, which can split modes, and where it makes two kinds of one named point, the softer is listed.", "The electrons are smeared by 0.15 eV, which weakens any anomaly that comes from the Fermi surface.", "The zone's boundary is listed only where a wave doubles the cell.", "The forces are those of its calculated ferrimagnetic order at 0 K.", "The k-points can move a metal's low modes far: in our tests a denser mesh raised one by half in one metal, and made a large imaginary one real in another.", "The spectrum is that of this magnetic state, and weak moments that the real metal lacks could hide an instability.", "The dispersion's lines are in the reciprocal axes of the conventional cell, and run from Γ up to the wave that doubles the primitive cell. A point with * is interpolated, which is least sure for the lowest branches, and can make a real mode imaginary. The moments make some equivalent directions unlike. Each line is only one of those, and its indices don't say which.", "A negative frequency is an imaginary one.", "Wavevectors q are in the reciprocal axes of the conventional cell.", "The remaining notes are on the crystal's structure and ground state.", "Without a U, r²SCAN can turn an insulating oxide or halide with moments into a metal.", "r²SCAN can give a metal moments that are too large, or that the real one lacks, and can choose the wrong order."], "caution": "Some of these results are doubtful; see the notes after them.", "structure": {"cell": {"a": 5.771, "c": 21.549}, "sites": [["Ba", "3a", 0, 0, 0], ["Ba", "6c", 0, 0, 0.218], ["Ru", "3b", 0, 0, 0.5], ["Ru", "6c", 0, 0, 0.3832], ["O", "9e", 0.5, 0, 0], ["O", "18h", 0.1563, 0.8437, 0.5584]], "relaxed_in": "r²SCAN", "starting_structure": "a calculated one from the Materials Project"}, "values": {"has_imaginary_modes": true, "most_imaginary_frequency_cm-1": -185, "most_imaginary_at": "q = (0, 1/2, 1)", "highest_frequency_cm-1": 641, "optical_frequencies_at_gamma_cm-1": [68, 68, 71, 85, 86, 101, 102, 114, 117, 122, 123, 161, 167, 174, 195, 196, 208, 223, 230, 281, 294, 304, 310, 311, 312, 334, 346, 391, 400, 412, 422, 426, 485, 516, 542, 549, 559, 584, 589, 607, 626, 640], "frequencies_at_zone_boundary_cm-1": {"q = (0, 1/2, 1)": [-185, 61, 69, 71, 87, 89, 92, 94, 100, 106, 111, 115, 142, 149, 169, 186, 190, 191, 201, 206, 208, 257, 258, 269, 291, 322, 330, 333, 357, 362, 388, 408, 414, 431, 436, 462, 484, 561, 565, 567, 582, 590, 600, 600, 627], "q = (1/2, 0, 1/2)": [-156, 63, 65, 69, 74, 86, 90, 98, 100, 102, 112, 118, 129, 147, 171, 177, 177, 194, 204, 221, 224, 247, 274, 275, 286, 310, 327, 339, 348, 360, 394, 399, 417, 423, 445, 465, 509, 546, 562, 578, 579, 584, 593, 618, 631], "q = (0, 0, 3/2)": [-11, 14, 63, 64, 67, 75, 85, 104, 106, 108, 116, 118, 137, 142, 146, 156, 162, 184, 199, 236, 242, 244, 265, 271, 302, 307, 315, 324, 335, 345, 396, 406, 408, 421, 460, 467, 486, 544, 565, 568, 573, 574, 609, 613, 632]}, "dispersion_cm-1": {"(ζ, 0, 0)": {"ζ = 0": [0, 0, 0, 68, 68, 71, 85, 86, 101, 102, 114, 117, 122, 123, 161, 167, 174, 195, 196, 208, 223, 230, 281, 294, 304, 310, 311, 312, 334, 346, 391, 400, 412, 422, 426, 485, 516, 542, 549, 559, 584, 589, 607, 626, 640], "ζ = 3/4*": [-79, 54, 58, 69, 76, 86, 97, 97, 103, 104, 112, 120, 126, 138, 141, 147, 170, 186, 200, 234, 234, 250, 259, 283, 300, 308, 317, 332, 340, 351, 393, 402, 412, 424, 443, 467, 496, 553, 556, 571, 577, 585, 598, 614, 632], "ζ = 3/2": [-185, 61, 69, 71, 87, 89, 92, 94, 100, 106, 111, 115, 142, 149, 169, 186, 190, 191, 201, 206, 208, 257, 258, 269, 291, 322, 330, 333, 357, 362, 388, 408, 414, 431, 436, 462, 484, 561, 565, 567, 582, 590, 600, 600, 627]}, "(ζ, ζ, 0)": {"ζ = 0": [0, 0, 0, 68, 68, 71, 85, 86, 101, 102, 114, 117, 122, 123, 161, 167, 174, 195, 196, 208, 223, 230, 281, 294, 304, 310, 311, 312, 334, 346, 391, 400, 412, 422, 426, 485, 516, 542, 549, 559, 584, 589, 607, 626, 640], "ζ = 7/24*": [-95, 62, 68, 71, 79, 86, 95, 96, 101, 112, 119, 131, 142, 144, 161, 169, 188, 192, 206, 211, 226, 248, 261, 284, 299, 307, 318, 328, 348, 355, 398, 403, 415, 431, 440, 465, 514, 546, 560, 569, 576, 583, 592, 620, 626], "ζ = 1/3*": [-82, 63, 68, 71, 81, 87, 94, 95, 104, 113, 123, 133, 145, 150, 157, 172, 185, 190, 205, 208, 223, 255, 263, 286, 298, 303, 318, 327, 347, 355, 400, 402, 415, 432, 440, 463, 516, 547, 556, 571, 574, 580, 595, 617, 623], "ζ = 1/2": [62, 63, 71, 73, 88, 92, 93, 94, 99, 106, 116, 141, 146, 159, 164, 177, 186, 189, 196, 206, 210, 257, 269, 286, 293, 301, 320, 327, 329, 357, 399, 403, 419, 427, 441, 463, 521, 551, 551, 564, 571, 575, 598, 618, 619]}, "(0, 0, ζ)": {"ζ = 0": [0, 0, 0, 68, 68, 71, 85, 86, 101, 102, 114, 117, 122, 123, 161, 167, 174, 195, 196, 208, 223, 230, 281, 294, 304, 310, 311, 312, 334, 346, 391, 400, 412, 422, 426, 485, 516, 542, 549, 559, 584, 589, 607, 626, 640], "ζ = 3/4*": [15, 17, 52, 64, 65, 80, 81, 102, 105, 109, 116, 118, 124, 127, 130, 170, 176, 181, 202, 225, 234, 241, 260, 289, 303, 309, 313, 320, 334, 345, 394, 402, 411, 421, 438, 481, 499, 547, 555, 563, 580, 583, 607, 619, 637], "ζ = 3/2": [-11, 14, 63, 64, 67, 75, 85, 104, 106, 108, 116, 118, 137, 142, 146, 156, 162, 184, 199, 236, 242, 244, 265, 271, 302, 307, 315, 324, 335, 345, 396, 406, 408, 421, 460, 467, 486, 544, 565, 568, 573, 574, 609, 613, 632]}}, "density_of_states": {"bin_width_cm-1": 40, "percent_of_modes": [1, 9, 13, 8, 8, 7, 5, 7, 7, 2, 9, 3, 2, 4, 9, 5, 0], "percent_imaginary": 1.1}, "mean_frequency_cm-1": null, "zero_point_energy_meV_per_atom": null, "vibrational_entropy_J_per_K_mol_atoms": null, "isochoric_heat_capacity_J_per_K_mol_atoms": null}, "measured": ["Measured: highest zone-centre phonon 625 cm⁻¹ (9-layer polytype, single crystal, 300 K, Raman scattering)."], "ground_state": {"method": "r²SCAN", "program": "our DFT code", "energy_above_hull_meV_per_atom": 0, "magnetic_order": "ferrimagnetic", "kind_of_order_is_decided_in_this_method": false}, "notes_on_the_results": {"notes": ["The imaginary modes weren't calculated again with more k-points, although too few can make one where the bands are steep.", "There are imaginary modes at 3 of the 6 wavevectors that were calculated. The lowest calculated mode is 185i cm⁻¹ at q = (0, 1/2, 1). It has 84% of its kinetic energy on O and 10% on Ru. O moves furthest. So in r²SCAN the crystal would distort at 0 K, but that functional can invent such a mode in a magnetic metal. In our test it gave a stable ferromagnet (hcp Co) a mode of about 250i cm⁻¹ in two codes, where PBEsol has a real one at 266 cm⁻¹.", "The sums over the modes don't count as values, since they need every mode to be real. With every imaginary mode, which is 1.1% of all, taken as a real one of the same size, the sums over the zone give a mean frequency of 292 cm⁻¹, a zero-point energy of 54.3 meV per atom, and at 298 K an entropy of 25.0 and a heat capacity of 20.5 J/(K·mol of atoms). The lowest gap in the spectrum runs from 363 to 388 cm⁻¹.", "It's calculated as a metal, without LO–TO splitting, so if the real crystal has a gap, the top of each band of modes may be too low.", "The remaining notes are on the crystal's structure and ground state.", "The magnetic order is undecided, since the states that were compared may fill their orbitals differently.", "A distortion to a lower symmetry strains the crystal by up to 0.5% and shifts atoms by up to 0.03 Å, which is averaged out in the structure that is given.", "The ground state leaves out spin–orbit coupling, which is strong on Ru, and can change or remove the moments, and with them the order and any gap."]}, "run_times": {"this_property": ["Our DFT code, r²SCAN single point, 130 runs (spin-polarised): from 39 s (15 atoms, 480 k-points) to 9.4 min (30 atoms, 240 k-points) on 16 vCPUs, summing to 6.8 h.", "phonopy, phonon spectrum and thermal properties from given force constants (15 atoms): 3 s on 4 vCPUs (AMD EPYC).", "phonopy, phonon density of states from given force constants (15 atoms): 2 s on 4 vCPUs (AMD EPYC).", "phonopy, phonon dispersion from given force constants (15 atoms): 2 s on 4 vCPUs (Intel Xeon).", "Together these used 109 vCPU-hours."]}}